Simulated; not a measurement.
{"material": "amorphous SiO₂/largely crystalline HfO₂ with an oxide layer of 75% In and 25% La", "family": "dipole layers between amorphous silica and largely crystalline hafnia", "design": {"dopant": "La", "codopant": "In", "share": 75}, "added_cations_1e14_per_cm2": {"In": 5.44, "La": 1.81}, "method": "Learned potentials made this structure. NEP89 quenched the two films, and PET-MAD relaxed them, and then, with every mass set to 25 u, melted the middle of the stack at 5000 K, held it at 3200 K for 4.5 ps, cooled it to 1400 K in 9 ps and then to 100 K, and relaxed it. r²SCAN at 500 eV (PAW, Γ point, dipole correction) then relaxed it for up to 12 steps, towards 0.12 eV/Å. Atoms tagged 0 stayed where the potentials put them, and those tagged 2 moved as one body. The undoped stacks' and crystalline oxides' values were calculated beforehand in the DFT code, with the same PAW files. A threshold shift is the vacuum step of a blank, which is the same stack with a layer of HfO₂, less this stack's.", "check_against_measurements": "This method missed its check: for six elements, differences between mean shifts were 0.32 V off, where 0.25 was allowed and predicting no change gives 0.44. That supports a large change's direction, and not its size. The other quantities are unchecked. No measured shift was compared for In.", "limits": "There is no silicon channel, gate metal or fixed charge, and the layer was put at the interface by hand. The potentials have no explicit long-range electrostatics. PET-MAD's energies favour large dipoles more than r²SCAN's do, so it probably exaggerates differences between layers. The slab's free faces can set its gap. The melt's height is fixed by an assumed volume for each oxide, which the added thickness mostly repeats.", "note": "This is one small glass. Its step scatters from glass to glass by 0.6 to 1.2 V, depending on the layer, so only the mean of many is a prediction. A state's shares are as the DFT code divides it among the atoms, and another division would give other shares.", "zero_of_the_shifts": "The blank only adds HfO₂ to HfO₂, which should shift nothing, yet its vacuum step lies 0.26 ± 0.05 V from that of the stack with no layer, for an unknown cause. So the zero of these shifts is unsure by about that much, and those from the blank were mostly more negative than the measured ones. This layer's mean shift is negative from the blank and positive from the stack with no layer, so the calculation doesn't show which way it moves a threshold.", "threshold_shift_of_all_cells_V": {"mean": -0.252, "standard_error": 0.069, "cells": 127, "mean_from_the_stack_with_no_layer": 0.016}, "r2SCAN": {"vacuum_step_hafnia_less_silica_eV": -0.082, "slab_gap_eV": 2.285, "highest_filled_state_shares": {"Si": 0.0, "O": 0.94, "Hf": 0.06, "In": 0.0, "La": 0.0}, "lowest_empty_state_shares": {"Si": 0.04, "O": 0.58, "Hf": 0.04, "In": 0.32, "La": 0.02}, "threshold_shift_V": -1.771, "largest_force_left_eV_per_angstrom": 0.081, "dopants": {"In": {"effective_coordination_number": 4.72, "oxygen_bond_angstrom": 2.143, "share_of_its_oxygens_on_Si": 0.35, "share_of_its_oxygens_on_Hf": 0.52}, "La": {"effective_coordination_number": 5.38, "oxygen_bond_angstrom": 2.461, "share_of_its_oxygens_on_Si": 0.25, "share_of_its_oxygens_on_Hf": 0.67}}, "Si_O_Si_bridges": 43, "oxygens_on_one_Si": 11, "O_O_bonds": 0}, "structure_from_the_learned_potentials": {"cell_angstrom": [10.5, 10.5, 29.0], "elements": "Si Si Si O O O O O Si O O O O O O O O O Si O Si O O O Si O O O O O Si O Si O O Si Si O Si Si Si O O O Si O O O Si O O Si O Si Si O O O O O O O O Si O O O Si Si O Si Si Hf O O Hf Hf O Hf O O O O O O Hf O Hf O Hf Hf O O Hf Hf O O O O Hf O O Hf O O O O Hf Hf Hf O Hf O O O O O Hf O O O O O Hf O Hf Hf O Hf O O O Hf O Hf O O O O O Hf O O O In In O O O O O In O La In O O O O In La O O In", "tags": "10100011001001011011010010101011010110001111011001101101000110010101100012212221222112122222121212221112112111221111212111212122111122222121112111111111111111111111", "positions_angstrom": [[2.742, 9.89, 12.362], [5.356, 6.507, 5.913], [5.543, 1.545, 9.243], [4.18, 5.397, 5.752], [1.628, 4.806, 5.68], [1.114, 8.47, 7.847], [4.919, 2.527, 10.358], [6.666, 5.32, 14.817], [8.049, 5.33, 6.125], [6.78, 2.412, 8.578], [9.643, 2.377, 15.799], [6.089, 2.103, 6.061], [2.906, 4.525, 7.976], [2.531, 3.586, 12.666], [0.042, 10.028, 6.048], [0.212, 6.551, 11.875], [3.432, 9.138, 13.695], [6.75, 5.894, 5.32], [3.117, 5.516, 9.23], [3.75, 9.727, 11.105], [1.043, 8.726, 6.255], [5.478, 8.108, 9.813], [2.514, 9.02, 5.696], [9.442, 9.755, 8.381], [0.3, 1.065, 9.682], [4.476, 9.098, 7.599], [2.493, 0.945, 12.703], [7.927, 3.803, 6.633], [4.428, 5.076, 10.15], [8.487, 1.21, 6.83], [0.372, 5.268, 10.912], [1.368, 1.89, 10.648], [0.017, 8.71, 9.005], [1.483, 8.909, 12.143], [3.513, 2.834, 6.039], [1.554, 2.283, 12.25], [9.507, 1.979, 14.231], [0.571, 7.324, 5.594], [4.574, 1.642, 6.412], [4.758, 7.742, 8.433], [5.43, 3.975, 10.867], [9.334, 1.538, 10.2], [5.95, 0.175, 10.049], [8.406, 2.95, 13.422], [0.358, 5.767, 6.033], [0.155, 3.913, 11.748], [0.66, 9.937, 9.961], [5.62, 6.753, 7.496], [9.351, 6.058, 8.559], [1.779, 5.441, 10.141], [9.534, 5.052, 9.863], [4.083, 9.208, 6.018], [7.002, 4.207, 10.781], [0.538, 7.801, 12.851], [9.804, 0.37, 7.252], [9.689, 7.418, 9.409], [4.896, 7.964, 5.294], [0.142, 5.61, 7.654], [4.504, 1.344, 8.017], [5.859, 8.773, 12.24], [3.792, 6.118, 12.932], [0.369, 1.413, 7.957], [4.37, 0.25, 5.594], [3.773, 4.511, 13.196], [9.456, 5.36, 5.298], [8.808, 0.505, 14.073], [3.315, 7.041, 8.599], [9.387, 9.516, 14.413], [5.314, 9.377, 10.816], [8.207, 6.273, 7.445], [3.06, 4.377, 6.353], [7.349, 2.369, 7.042], [6.157, 7.615, 18.586], [9.764, 5.205, 23.65], [6.267, 8.012, 23.705], [9.689, 2.042, 17.872], [1.017, 9.163, 23.274], [9.766, 10.455, 23.651], [8.014, 3.912, 23.279], [5.71, 1.429, 14.756], [1.016, 7.693, 21.884], [1.014, 5.168, 21.692], [2.764, 5.205, 23.646], [4.496, 1.419, 18.102], [1.223, 7.329, 14.23], [2.766, 1.329, 22.176], [2.822, 3.825, 19.649], [8.018, 9.162, 23.279], [6.262, 2.762, 23.706], [6.265, 1.326, 22.181], [1.015, 3.913, 23.274], [8.013, 2.441, 21.892], [7.347, 6.096, 17.71], [2.766, 6.579, 22.176], [7.791, 5.054, 19.534], [4.524, 10.418, 21.693], [4.608, 6.316, 17.99], [2.766, 8.015, 23.701], [4.521, 5.169, 21.694], [4.516, 3.913, 23.276], [2.581, 6.523, 20.056], [1.386, 6.076, 17.907], [7.998, 10.135, 19.526], [8.016, 7.692, 21.89], [2.573, 3.174, 16.629], [6.518, 6.503, 20.134], [8.015, 5.166, 21.696], [2.941, 7.492, 18.317], [2.057, 9.024, 15.659], [1.04, 10.098, 19.51], [4.518, 7.693, 21.888], [9.763, 1.327, 22.178], [7.791, 0.9, 17.801], [8.302, 3.418, 18.367], [9.614, 8.546, 13.126], [0.53, 3.419, 18.5], [8.015, 10.416, 21.696], [4.809, 7.724, 13.563], [6.265, 5.203, 23.653], [9.64, 1.04, 19.857], [9.806, 8.979, 19.495], [3.291, 0.008, 15.937], [1.014, 10.418, 21.692], [2.434, 2.376, 18.465], [9.769, 8.014, 23.702], [4.512, 10.324, 19.568], [4.519, 9.163, 23.277], [1.013, 2.442, 21.885], [1.266, 5.011, 19.646], [6.222, 9.14, 19.966], [6.179, 3.903, 19.678], [6.322, 1.102, 19.999], [6.267, 6.576, 22.18], [4.516, 2.443, 21.886], [9.765, 6.578, 22.178], [6.266, 10.453, 23.655], [2.767, 10.455, 23.644], [5.754, 7.75, 15.281], [2.764, 2.765, 23.7], [5.785, 3.327, 16.615], [6.375, 2.477, 18.452], [0.968, 0.914, 17.991], [9.766, 2.764, 23.703], [7.696, 8.741, 17.888], [9.983, 7.431, 18.106], [8.731, 3.2, 11.178], [5.151, 3.921, 12.521], [0.391, 2.06, 13.4], [9.815, 6.485, 16.263], [2.711, 1.027, 20.037], [0.272, 9.762, 15.186], [7.869, 6.788, 15.709], [4.7, 8.97, 17.933], [6.298, 10.016, 16.122], [3.987, 1.97, 15.813], [2.942, 7.236, 16.128], [8.165, 8.833, 15.229], [9.739, 5.996, 19.77], [1.313, 8.73, 17.643], [5.154, 5.31, 16.347], [1.427, 5.434, 15.715], [2.83, 9.09, 19.663], [3.917, 4.34, 14.801], [6.597, 3.271, 14.452]]}, "structure_after_r2SCAN": {"cell_angstrom": [10.5, 10.5, 29.0], "elements": "Si Si Si O O O O O Si O O O O O O O O O Si O Si O O O Si O O O O O Si O Si O O Si Si O Si Si Si O O O Si O O O Si O O Si O Si Si O O O O O O O O Si O O O Si Si O Si Si Hf O O Hf Hf O Hf O O O O O O Hf O Hf O Hf Hf O O Hf Hf O O O O Hf O O Hf O O O O Hf Hf Hf O Hf O O O O O Hf O O O O O Hf O Hf Hf O Hf O O O Hf O Hf O O O O O Hf O O O In In O O O O O In O La In O O O O In La O O In", "tags": "10100011001001011011010010101011010110001111011001101101000110010101100012212221222112122222121212221112112111221111212111212122111122222121112111111111111111111111", "positions_angstrom": [[2.597, 9.869, 12.201], [5.356, 6.507, 5.913], [5.534, 1.544, 9.249], [4.18, 5.397, 5.752], [1.628, 4.806, 5.68], [1.114, 8.47, 7.847], [4.895, 2.538, 10.335], [6.484, 5.344, 14.532], [8.049, 5.33, 6.125], [6.78, 2.412, 8.578], [9.261, 2.293, 15.576], [6.089, 2.103, 6.061], [2.906, 4.525, 7.976], [2.441, 3.544, 12.597], [0.042, 10.028, 6.048], [0.084, 6.439, 11.847], [3.254, 9.151, 13.559], [6.75, 5.894, 5.32], [3.082, 5.529, 9.219], [3.676, 9.77, 10.988], [1.043, 8.726, 6.255], [5.464, 8.125, 9.809], [2.514, 9.02, 5.696], [9.442, 9.755, 8.381], [0.28, 1.074, 9.644], [4.476, 9.098, 7.599], [2.263, 0.896, 12.566], [7.927, 3.803, 6.633], [4.381, 5.094, 10.117], [8.487, 1.21, 6.83], [0.331, 5.205, 10.858], [1.348, 1.94, 10.523], [0.017, 8.71, 9.005], [1.44, 8.765, 11.907], [3.513, 2.834, 6.039], [1.392, 2.315, 12.143], [9.291, 1.956, 14.002], [0.571, 7.324, 5.594], [4.574, 1.642, 6.412], [4.758, 7.742, 8.433], [5.368, 4.001, 10.833], [9.302, 1.509, 10.155], [5.938, 0.183, 10.067], [8.261, 3.002, 13.203], [0.358, 5.767, 6.033], [0.132, 3.817, 11.635], [0.656, 9.957, 9.93], [5.62, 6.753, 7.496], [9.351, 6.058, 8.559], [1.728, 5.453, 10.102], [9.486, 5.01, 9.816], [4.083, 9.208, 6.018], [6.929, 4.263, 10.723], [0.384, 7.806, 12.665], [9.804, 0.37, 7.252], [9.705, 7.408, 9.411], [4.896, 7.964, 5.294], [0.142, 5.61, 7.654], [4.504, 1.344, 8.017], [5.69, 8.762, 12.258], [3.574, 6.134, 12.73], [0.369, 1.413, 7.957], [4.37, 0.25, 5.594], [3.622, 4.551, 13.091], [9.456, 5.36, 5.298], [8.568, 0.527, 13.666], [3.315, 7.041, 8.599], [9.146, 9.554, 14.06], [5.246, 9.389, 10.813], [8.207, 6.273, 7.445], [3.06, 4.377, 6.353], [7.349, 2.369, 7.042], [5.882, 7.662, 18.266], [9.456, 5.252, 23.359], [5.959, 8.058, 23.414], [9.393, 2.054, 17.65], [0.709, 9.21, 22.983], [9.458, 10.502, 23.36], [7.706, 3.959, 22.988], [5.484, 1.447, 14.482], [0.708, 7.74, 21.593], [0.706, 5.215, 21.401], [2.456, 5.252, 23.355], [4.213, 1.487, 17.82], [0.974, 7.434, 14.099], [2.458, 1.376, 21.885], [2.5, 3.861, 19.35], [7.709, 9.209, 22.988], [5.954, 2.809, 23.415], [5.956, 1.373, 21.89], [0.707, 3.96, 22.983], [7.705, 2.488, 21.601], [6.956, 6.035, 17.359], [2.458, 6.626, 21.885], [7.48, 5.089, 19.266], [4.216, 10.465, 21.402], [4.304, 6.362, 17.766], [2.458, 8.062, 23.41], [4.213, 5.216, 21.403], [4.208, 3.959, 22.985], [2.258, 6.566, 19.782], [1.131, 6.127, 17.635], [7.748, 10.134, 19.285], [7.708, 7.739, 21.599], [2.258, 3.175, 16.308], [6.255, 6.58, 19.824], [7.706, 5.212, 21.405], [2.666, 7.533, 18.059], [1.763, 9.117, 15.454], [0.786, 10.132, 19.255], [4.21, 7.74, 21.597], [9.455, 1.373, 21.888], [7.48, 0.861, 17.551], [8.011, 3.424, 18.151], [9.47, 8.607, 12.772], [0.224, 3.466, 18.194], [7.706, 10.463, 21.405], [4.57, 7.692, 13.514], [5.957, 5.25, 23.362], [9.324, 1.105, 19.591], [9.549, 9.036, 19.306], [2.981, 0.106, 15.701], [0.706, 10.465, 21.401], [2.12, 2.419, 18.158], [9.46, 8.061, 23.411], [4.235, 10.387, 19.273], [4.211, 9.21, 22.986], [0.705, 2.488, 21.594], [0.96, 5.054, 19.361], [5.959, 9.189, 19.636], [5.862, 3.962, 19.393], [6.011, 1.143, 19.738], [5.959, 6.623, 21.889], [4.208, 2.49, 21.596], [9.456, 6.624, 21.887], [5.958, 10.5, 23.364], [2.459, 10.502, 23.354], [5.551, 7.74, 15.207], [2.455, 2.812, 23.409], [5.586, 3.306, 16.346], [6.097, 2.502, 18.219], [0.663, 0.939, 17.727], [9.458, 2.811, 23.412], [7.567, 8.642, 17.631], [9.658, 7.518, 17.846], [8.623, 3.178, 11.051], [5.029, 3.96, 12.462], [0.239, 2.058, 13.304], [9.563, 6.498, 16.034], [2.413, 1.071, 19.734], [-0.008, 9.844, 14.884], [7.662, 6.821, 15.429], [4.457, 9.059, 17.639], [6.101, 10.088, 15.847], [3.75, 2.02, 15.541], [2.718, 7.362, 15.89], [7.925, 8.859, 14.863], [9.424, 6.048, 19.468], [0.997, 8.78, 17.403], [5.082, 5.326, 16.21], [1.225, 5.476, 15.495], [2.572, 9.132, 19.382], [3.723, 4.483, 14.693], [6.448, 3.282, 14.257]]}, "run_times": ["melt and quench of 2 cells with the learned potential PET-MAD, 64 runs (164 atoms): 2,007 to 5,425 s each on 4 vCPUs (AMD EPYC, Intel Xeon).", "r²SCAN relaxation, 127 runs (164 atoms): 134 to 1,088 s each on 16 vCPUs (AMD EPYC, Intel Xeon).", "HSE06 single point, 4 runs (164 atoms): 428 to 749 s each on 16 vCPUs (AMD EPYC)."]}